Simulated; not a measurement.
{"formula": "In6SnBr8", "space_group": "R-3", "property": "electric field gradients and quadrupole couplings", "method": {"name": "r²SCAN+rVV10", "program": "dft", "known_error": "In our tests on 74 crystals, 83 quadrupole couplings of various elements lay typically 10% from the measured ones, and within 25% four times in five, though small ones can be far off."}, "notes": ["The gradients are for atoms at rest. Vzz is the tensor's principal value of largest size. A coupling is the size of eQVzz/h, for the isotope's tabulated quadrupole moment Q (Stone, IAEA, INDC(NDS)-0833, 2021). A site's number counts its element's sites in the structure's order.", "Spin–orbit coupling is left out, which can move the gradients at and beside In and Sn. In our tests it moved some heavy elements' by next to nothing, and Bi's in Bi₂Se₃ by over half.", "The remaining notes are on the crystal's structure and ground state.", "The gap of a halide in r²SCAN+rVV10 is typically 25 to 35% too narrow, by our tests."], "caution": "Some of these results are doubtful; see the notes after them.", "values": {"sites": {"In": {"Vzz_1e21_V_per_m2": -3.61, "asymmetry": 0.88, "isotope": "115In", "quadrupole_coupling_size_MHz": 67.3, "highest_NQR_line_MHz": 10.5}, "Sn": {"Vzz_1e21_V_per_m2": 1.12, "asymmetry": 0.0}, "Br1": {"Vzz_1e21_V_per_m2": -7.66, "asymmetry": 0.0, "Vzz_axis": "along c", "isotope": "79Br", "quadrupole_coupling_size_MHz": 57.2, "highest_NQR_line_MHz": 28.6}, "Br2": {"Vzz_1e21_V_per_m2": 10.9, "asymmetry": 0.26, "Vzz_axis": "at 16° to its shortest bond (to Sn)", "isotope": "79Br", "quadrupole_coupling_size_MHz": 81.1, "highest_NQR_line_MHz": 41.0}}}, "structure": {"cell": {"a": 9.854, "c": 18.623}, "sites": [["In", "18f", 0.0204, 0.403, 0.9215], ["Sn", "3a", 0, 0, 0], ["Br", "6c", 0, 0, 0.3034], ["Br", "18f", 0.0083, 0.7583, 0.9102]], "relaxed_in": "r²SCAN+rVV10", "starting_structure": "a calculated one from the Alexandria database"}, "ground_state": {"method": "r²SCAN+rVV10", "program": "dft", "energy_above_hull_meV_per_atom": 60, "magnetic_order": "none"}, "notes_on_the_results": {"notes": ["By Löwdin's projections, Br1's p orbital along the axis of Vzz holds 1.86 electrons, and the two across it 1.74 each on average; Br2's p orbital along the axis of Vzz holds 1.70 electrons, and the two across it 1.82 each on average. These counts move charge from anions to cations, so they compare only between sites with like neighbours, and to about 0.03 electron. In our tests an imbalance of under 0.2 electron followed the gradient poorly.", "Where the asymmetry is near 1, Vzz's sign and axis say little."]}, "run_times": {"this_property": ["r²SCAN+rVV10 single point with electric field gradients (15 atoms, 80 k-points): 9 s on 16 vCPUs (Intel Xeon).", "r²SCAN+rVV10 single point (15 atoms, 80 k-points): 12 s on 16 vCPUs (Intel Xeon).", "Together these used 5.6 vCPU-minutes."]}}